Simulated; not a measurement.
{"formula": "Ba2NiTeO6", "space_group": "Fm-3m", "property": "refractive index and optical absorption", "method": {"name": "r²SCAN+U by independent particles, moved to HSE06's gap, without excitons, local fields, phonons or spin–orbit coupling", "program": "dft", "known_error": "We have no test on magnets, and in our tests on 54 other crystals with direct gaps over 1.2 eV, it missed the refractive index measured below the gap by 3% on average."}, "notes": ["In a magnet one shift for all transitions is crude, and those within an ion's own shell, which colour many such crystals, are missing. Its magnetic order, with its orbitals, has less symmetry than the given structure, and so adds to any difference between polarisations. Domains, or warmth, would average that part out. If p, d or f levels of Te form a band edge, spin–orbit coupling mixes them, which can brighten a weak or forbidden transition, though not one that parity forbids.", "The onsets share the error of HSE06's gap. In our tests on 44 magnetic insulators of 3d metals, HSE06 missed the measured gap, mostly an edge of absorption, by 0.7 eV on average, and was usually too wide.", "The remaining notes are on the crystal's structure and ground state.", "In our tests on oxides of divalent Mn or Ni, the gap in r²SCAN with a U was mostly too narrow, by up to 1.8 eV.", "r²SCAN+U can choose the wrong magnetic order, or give one to a crystal that really has none."], "caution": "Some of these results are doubtful; see the notes after them.", "values": {"refractive_index_at_long_wavelengths": 2.01, "electronic_permittivity": 4.02, "refractive_index_at_589_nm": 2.05, "abbe_number": 31, "onset_of_direct_absorption_at_1_per_μm_eV": 3.89, "onset_above_band_gap_eV": 0.55, "onset_of_direct_absorption_at_10_per_μm_eV": 4.52, "direct_absorption_at_589_nm_per_μm": 0, "efficiency_of_an_ideal_solar_cell_0.5_μm_thick_by_direct_absorption_percent": 0.2}, "structure": {"cell": {"a": 8.119}, "sites": [["Ba", "8c", 0.25, 0.25, 0.25], ["Ni", "4a", 0, 0, 0], ["Te", "4b", 0.5, 0.5, 0.5], ["O", "24e", 0.2611, 0, 0]], "relaxed_in": "r²SCAN+U (U = 2.4 eV on Ni)", "starting_structure": "a calculated one from the Alexandria database"}, "ground_state": {"method": "r²SCAN+U", "program": "dft", "energy_above_hull_meV_per_atom": 6, "magnetic_order": "antiferromagnetic"}, "notes_on_the_results": {"notes": ["Every transition is moved up by 1.07 eV, which makes the least direct gap 3.35 eV, as in HSE06. That is also its band gap.", "The transition across r²SCAN+U's least direct gap is forbidden or nearly so: its Kane energy 2|p|²/m is under 0.01 eV. The first transition at that point whose mean Kane energy is 1 eV or more lies 0.54 eV higher.", "Direct absorption that is under 1 per μm, but can still matter in a thick piece, begins at the least direct gap of 3.35 eV.", "Up to 10 eV, the mean ε₂, smoothed by 0.1 eV, has peaks of 2.2 at 5.1 eV, 1.5 at 7.0 eV and 5.6 at 9.5 eV.", "The order of its spins splits polarisations that the given structure makes alike, so the spread of the onsets is unsure, and the birefringence may owe something to that order.", "The remaining notes are on the crystal's structure and ground state.", "The crystal lies 6 meV per atom above another structure of this formula, a measured one (COD 1537536) in space group R-3m."]}, "run_times": {"this_property": ["HSE06 single point (20 atoms, 32 k-points, spin-polarised): 23 s on 16 vCPUs (AMD EPYC).", "r²SCAN+U single point with independent-particle optics (20 atoms, 150 k-points, 75-point k-mesh for the optics, 179 bands, k·p interpolation between the k-points, spin-polarised): 44 s on 16 vCPUs (AMD EPYC).", "r²SCAN+U single point with independent-particle optics (20 atoms, 150 k-points, 1 k-point for the optics, 59 empty bands, spin-polarised): 35 s on 16 vCPUs (AMD EPYC).", "Together these used 27 vCPU-minutes."]}}